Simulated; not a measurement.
{"formula": "Bi6Ti3TeO18", "space_group": "P1", "property": "point defect", "of": {"defect": "Te vacancy"}, "method": {"name": "HSE06 supercell at one k-point, with the atoms held where r²SCAN left them after a search in PBEsol, and corrected for its size", "program": "VASP 6.6.1, with our DFT code for the band gap and the permittivities, and pydefect 0.10.1 for the correction"}, "notes": ["Charges from +4 to −6 were calculated, in a supercell of 112 atoms whose images lie 10.8 Å apart. There, at one mean-value k-point, away from Γ, VASP relaxed 105 defect structures with PBEsol, and then, with r²SCAN, the best at each charge that the defect held. A relaxation stops, often at its first step in the second functional, once it is predicted to gain under 4 meV more in the first or 8 meV in the second, and that gain is counted. One that runs out of steps may have up to 50 meV left. The size correction (after Kumagai and Oba) uses a static permittivity of 50 to 73 by axis.", "Each charge's spin was chosen at a k-point that splits degenerate levels, and in PBEsol unless another came close there, so a higher one may be the true one. Only the nearest neighbours are listed, so longer bonds may be left out.", "In such a compound of Bi and Ti, HSE06's gap may be too wide as well as too narrow, and the levels' depths err with it."], "caution": "Some of these results are doubtful; see the notes after them.", "values": {"host_band_gap_eV": 3.75, "stable_charges": null, "transition_levels": [{"charges": "+4/-1", "above_valence_band_eV": null, "below_conduction_band_eV": null}, {"charges": "-1/-2", "above_valence_band_eV": 1.47, "below_conduction_band_eV": 2.27}, {"charges": "-2/-6", "above_valence_band_eV": null, "below_conduction_band_eV": null}]}, "structure": {"cell": {"a": 5.355, "b": 5.39, "c": 13.001, "alpha": 90.06, "beta": 101.88, "gamma": 90.17}, "sites": [["Bi", "1a", 0, 0, 0], ["Bi", "1a", 0.069, 0.4882, 0.2043], ["Bi", "1a", 0.2771, 0.4822, 0.6084], ["Bi", "1a", 0.4698, 0.5054, 0.0008], ["Bi", "1a", 0.6044, -0.0001, 0.2019], ["Bi", "1a", 0.7654, 0.0079, 0.6141], ["Ti", "1a", 0.1909, 0.0474, 0.4177], ["Ti", "1a", 0.3586, 0.0377, 0.7761], ["Ti", "1a", 0.8703, 0.5439, 0.7802], ["Te", "1a", 0.6909, 0.5577, 0.4242], ["O", "1a", 0.0495, 0.0741, 0.2794], ["O", "1a", 0.0679, 0.281, 0.7287], ["O", "1a", 0.1135, 0.7778, 0.7322], ["O", "1a", 0.2752, 0.2644, 0.098], ["O", "1a", 0.287, 0.7645, 0.0971], ["O", "1a", 0.3372, 0.0809, 0.5824], ["O", "1a", 0.3895, 0.3635, 0.4119], ["O", "1a", 0.3886, 0.0427, 0.9122], ["O", "1a", 0.4837, 0.8557, 0.4077], ["O", "1a", 0.5686, 0.3401, 0.7514], ["O", "1a", 0.6441, 0.84, 0.7543], ["O", "1a", 0.6802, 0.5479, 0.2782], ["O", "1a", 0.6973, 0.5858, 0.5755], ["O", "1a", 0.7744, 0.2676, 0.0978], ["O", "1a", 0.7858, 0.7655, 0.0991], ["O", "1a", 0.9228, 0.287, 0.4628], ["O", "1a", 0.9734, 0.5407, 0.9157], ["O", "1a", 0.9861, 0.7785, 0.452]], "relaxed_in": "r²SCAN", "starting_structure": "a guess, made by putting other elements into another crystal's structure, and relaxing or resizing it with learned potentials"}, "ground_state": {"method": "r²SCAN", "program": "our DFT code", "energy_above_hull_meV_per_atom": 0, "magnetic_order": "none"}, "notes_on_the_results": {"notes": ["VASP then ran HSE06 on ten of the defect's structures and on the perfect cell, with the atoms held. Those are the states that were stable in r²SCAN or might become so. The valence-band top is the perfect cell's highest level, moved by r²SCAN's step from its k-point to the true top, and the gap of 3.7 eV is HSE06's by our DFT code. These values leave out spin–orbit coupling, which narrows the ground state's gap by 0.03 eV.", "A hybrid can put a charge's structures and spins in another order than r²SCAN does, and tends to favour bonds between anions. So any other one that r²SCAN had relaxed was to be repeated too, if by r²SCAN's differences of energy it would come within 0.2 eV of being stable in HSE06, within 0.5 eV at a charge that HSE06 hadn't yet run, or within 0.8 eV where it has more such bonds than r²SCAN's choice. That added three runs, at a charge of +2, 0 and −2, but none of them changes the stable states. Three further states at a charge of +2 and +1 were left out, since r²SCAN holds their carriers only loosely. One of them may be stable all the same.", "The level (+4/−1) isn't settled: at a charge of +2, a further electron may well be held like the one before it, but this method can't show by how much. The charge of −1 may not be stable at all, since the state at a charge of +1 may lie lower. (−1/−2) lies 1.47 eV above the valence-band top and 2.27 eV below the conduction-band bottom.", "At a charge of −6, its 6 nearest O (at first 1.89 to 1.97 Å away) move by 0.2 to 0.4 Å outwards. At a charge of −2, with two unpaired electrons and 92% of the atoms' spin on two O, one O atom nearby moves 1.6 Å towards the site, and then has 1 O at 1.25 Å. At a charge of −1, with one unpaired electron and 94% of the atoms' spin on three O, one O atom nearby moves 1.6 Å towards the site, and then has 2 O at 1.36 Å. At a charge of +4, one O atom nearby moves 1.8 Å, and then has 1 O at 1.31 Å, while 2 other O atoms move 1.0 Å, and 6 atoms have between them formed 3 O–O bonds of 1.28 to 1.31 Å.", "At a charge of −2, HSE06 leaves a force of 2.0 eV/Å, net of any in the perfect cell, on an atom, so that state might gain up to some tenths of an eV by relaxing.", "At a charge of −4 at least one starting structure didn't settle, or rearranged the whole cell, and is left out. At a charge of −4 or above, the vacancy's holes can bond the anions around it in many ways. So further starting structures brought those anions together, or moved one towards the empty site. The most promising new structures, if any, were also relaxed in r²SCAN, and count where it finds them clearly lower. A still lower one isn't ruled out. At a charge of −6 the correction for the cell's size is 1.9 eV. It takes the charge as a point, and hasn't been tested here at so high a charge, so what rests on that state is less sure than usual.", "These further numbers aren't settled. By HSE06's own states, at +4, +3, 0, −1, −2, −3, −4, −5 and −6, (+4/−1) lies 1.03 eV above the valence-band top.", "The study in r²SCAN has these doubts, which the hybrid hasn't tested. With the Fermi level at the conduction-band bottom, Ti on Te's site and a distant vacancy of Ti together may cost less, so there this vacancy may turn into such a pair.", "Separate calculations, on this crystal or similar ones, suggest that, at a charge of +2, +1, −3, −4 or −5, the vacancy may have a lower structure than this search found, in which an atom of another element has left its own site for the empty one. So the values that this is estimated to change most aren't given, and others may be off by some tenths of an eV. The other values and notes are for the structures that were found, which may persist behind a barrier that wasn't calculated.", "The remaining notes are on the crystal's structure and ground state.", "Without spin–orbit coupling, a wide gap in r²SCAN of an oxide of Bi is typically within about 10% of the measured edge of absorption."], "on_the_method": {"known_error": "This sort of defect wasn't checked systematically, but donors' levels deeper than 0.1 eV were 0.3 eV from measured ones on average, and anion vacancies' 0.5 eV."}}, "run_times": {"this_property": ["Our DFT code, r²SCAN single point (28 atoms, 30 k-points): 14 s on 16 vCPUs (AMD EPYC).", "Our DFT code, HSE06 single point with band energies (28 atoms, 30 k-points, bands at 5 k-points): 8.2 min on 16 vCPUs (AMD EPYC).", "Our DFT code, r²SCAN single point with band energies (28 atoms, 60 k-points, bands at 4 k-points): 24 s on 16 vCPUs (AMD EPYC).", "Our DFT code, r²SCAN DFPT Γ-point phonons, permittivity and Born charges with their ground state (28 atoms, 40 k-points, further k-points of its own for the field's response): 3.9 min on 16 vCPUs (AMD EPYC).", "Our DFT code, r²SCAN DFPT Γ-point phonons with their ground state (28 atoms, 168 k-points): 23 min on 16 vCPUs (AMD EPYC).", "pydefect, finite-size charge corrections, 129 runs: 2 to 11 s each on 4 vCPUs, summing to 6.0 min.", "Its runs, timed or not, include those on the perfect crystal, and the semilocal search for the defect's structures."]}}